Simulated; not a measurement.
{"formula": "Ta2Si", "space_group": "Pnma", "property": "optical response and colour of a metal", "method": {"name": "r²SCAN", "program": "dft", "known_error": "In our tests on 21 metals, its reflectance near 633 nm missed the measured one by 4 percentage points in the median, but by 19 to 28 in copper, TiN and AuAl₂, and in an earlier test by 38 in VN."}, "notes": ["The spectrum is that of independent particles, without local fields or spin–orbit coupling. The free electrons' damping isn't calculated, but taken as 0.1 eV. The transitions between bands are smeared by 0.1 eV, and their lifetimes, which would smooth peaks and dips, are left out.", "A reflectance is a flat surface's at normal incidence, and the colour is that of its mirror reflection in daylight. They and ε are means over polarisations. The film is free-standing and has that mean ε, and the sunlight is AM1.5G. The sphere is far smaller than the wavelength, and a value for a range is a mean over photon energy.", "The lowest plasmon is taken as the first energy at which ε₁ rises through zero with an ε₂ under 2, or under 5 if that zero is sharp. The strongest peak of energy loss can lie far higher. Over 8 eV ε₁ often grazes zero, so the plasmon can be many eV wide, and another zero could have counted. Its energy hasn't been tested against measurement."], "caution": "The crystal's structure or ground state is in some doubt; see the notes after the results.", "structure": {"cell": {"a": 6.729, "b": 3.488, "c": 8.297}, "sites": [["Ta", "4c", 0.039, 0.25, 0.1689], ["Ta", "4c", 0.1404, 0.25, 0.5628], ["Si", "4c", 0.2528, 0.25, 0.8582]], "relaxed_in": "r²SCAN", "starting_structure": "a calculated one from the Open Quantum Materials Database"}, "values": {"unscreened_plasma_energy_of_free_electrons_eV": 3.52, "least_unscreened_plasma_energy_over_polarisations_eV": 2.98, "polarisation_of_plasmon_and_onset": "along a", "lowest_plasmon_eV": 21.34, "interband_onset_eV": null, "reflectance_percent": {"450 nm": 50, "550 nm": 53, "633 nm": 54, "650 nm": 54}, "permittivity_at_633_nm": {"ε1": 4.3, "ε2": 24}, "interband_ε2": {"0.5 eV": 57, "0.75 eV": 45, "1 eV": 41, "1.25 eV": 32, "1.5 eV": 27, "2 eV": 24, "3 eV": 17, "5 eV": 13}, "colour_CIELAB": {"L*": 78, "a*": -1, "b*": 3, "C*": 4}, "sunlight_absorbed_by_an_opaque_piece_percent": 43, "daylight_through_a_10_nm_film_percent": 20, "width_of_hyperbolic_range_eV": 0.0, "absorption_of_a_small_sphere_in_water_um2_per_um3": {"400 to 700 nm": 12, "700 to 1350 nm": 4.4}, "mean_interband_ε2_from_800_to_2500_nm": 39}, "ground_state": {"method": "r²SCAN", "program": "dft", "energy_above_hull_meV_per_atom": 29, "magnetic_order": "none"}, "notes_on_the_results": {"notes": ["The free electrons' plasma energy is 3.52 eV (3.8 along a, 3.0 along b and 3.7 along c). The plasmon is given for light polarised along a, where the crystal conducts best. That polarisation's ε₁ first rises through zero at 1.65 eV, but with an ε₂ of 23 that is too damped to count as a plasmon. The lowest zero that is sharp, or has little loss, is the plasmon at 21.34 eV.", "Up to 8 eV, the mean ε₂ of the transitions between bands has a local peak of 9.6 at 7.6 eV. For light polarised along a, the ε₂ of the transitions between bands is already over 1 at 0.3 eV, the lowest energy that is looked at, so no onset is given. A clear window, in which it stays under 1 just above the plasmon, is looked for only where the plasmon lies under 5 eV.", "At 633 nm, depending on the polarisation, it reflects 52% along a, 55% along b and 55% along c, a contrast of 3 points.", "The absorption of a small sphere of it in water has no strong, clear peak between 0.5 and 5 eV, but rises to 39 μm² per μm³ by 5 eV. The sphere's plasmon needs ε₁ near −3.5 and a small ε₂.", "From 5.88 eV to 7.63 eV, ε₁ is negative for one polarisation and positive for another, and that is the widest of several such stretches. But to count as hyperbolic it has to be larger in size than ε₂ in both, and no such range is 0.05 eV wide. Within that stretch it comes nearest at 6.92 eV, where ε is −1.7 + 7.2i along a, −1.8 + 7.8i along b and 1.5 + 8.3i along c.", "The remaining notes are on the crystal's structure and ground state.", "The crystal lies 29 meV per atom above another structure of this formula, one from the Materials Project in space group I4/mcm."]}, "run_times": {"this_property": ["r²SCAN single point with independent-particle optics (12 atoms, 320 k-points, 99 empty bands): 31 min on 4 vCPUs (AMD EPYC)."]}}